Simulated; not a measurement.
{"formula": "LiTi2CoIr2Al2", "space_group": "P-4m2", "property": "orbital make-up of the electronic states", "method": {"name": "r²SCAN, with Löwdin's projections of the states", "program": "our DFT code", "known_error": "In our tests on 61 crystals, our DFT code and VASP agreed within 0.05 eV on a centre and 1 point on a share nine times in ten, but another choice of orbitals often changes a share by 10 to 60% of itself, and typically moves a centre by 0.1 eV, or by 0.3 for an early metal's d and 0.7 for a metal's p."}, "notes": ["Our DFT code projects the states on free atoms' orbitals, made orthogonal by Löwdin's method, and our own script averages over energy, so counts and shares are approximate.", "A shell's centre is the mean energy of the middle 80% of its filled states, over all its element's atoms, and its marks are the means around their 10% and 90% points. Its count includes its share of the bonds, so a formally empty shell has one too.", "Energies are from the Fermi level, and states are counted down to −12 eV, or −17 for Ti 3d and Al 3p. A shell may have gaps between its marks, so its centre is a mean and needn't be a level. Weight in a distant band can pull a mark far out, and the centre too.", "Densities of states are of both spins, and are converged to about 5%, except beside narrow peaks and in dips. Those at the Fermi level are averaged over about 0.1 eV, so beside a steep edge they take in its tail.", "The rest of the states lies in shells that aren't named, such as most elements' outer s, or in no orbital, as between the atoms. Most metals' empty p shells aren't projected on, so their neighbours' counts and shares take in part of that weight.", "These states are calculated without spin–orbit coupling, which would split Ir 5d.", "The remaining notes are on the crystal's structure and ground state.", "r²SCAN puts the magnetic metals Cr, Fe and Co too low in energy beside many of their compounds, so one that has been made can seem unstable, most of all where that element is among its competing phases.", "r²SCAN can give a metal moments that are too large, or that the real one lacks, and can choose the wrong order."], "structure": {"cell": {"a": 4.26, "c": 6.046}, "sites": [["Li", "1a", 0, 0, 0], ["Ti", "2g", 0, 0.5, 0.2527], ["Co", "1c", 0.5, 0.5, 0.5], ["Ir", "1b", 0.5, 0.5, 0], ["Ir", "1d", 0, 0, 0.5], ["Al", "2g", 0, 0.5, 0.7481]], "relaxed_in": "r²SCAN", "starting_structure": "a calculated one from the Open Quantum Materials Database"}, "values": {"filled_shells": {"Ti 3d": {"electrons_per_atom": 2.9, "centre_eV": -2.29, "lower_mark_eV": -5.0, "upper_mark_eV": -0.3}, "Co 3d": {"electrons_per_atom": 7.8, "centre_eV": -2.22, "lower_mark_eV": -4.1, "upper_mark_eV": -1.0}, "Ir 5d": {"electrons_per_atom": 8.1, "centre_eV": -3.37, "lower_mark_eV": -4.9, "upper_mark_eV": -1.8}, "Al 3p": {"electrons_per_atom": 2.6, "centre_eV": -3.32, "lower_mark_eV": -6.0, "upper_mark_eV": -0.6}}, "states_at_the_fermi_level_per_eV_per_atom": 0.59, "mean_states_per_eV_per_atom_in_ranges_from_the_fermi_level": {"−1.5 to 0 eV": 0.68, "−0.3 to 0 eV": 0.53, "0 to 0.3 eV": 0.52, "0 to 1.5 eV": 0.35}, "shares_at_the_fermi_level_percent": {"Ti 3d": 45, "Al 3p": 20, "Ir 5d": 14, "Co 3d": 11, "the rest": 10}, "states_at_the_fermi_level_per_eV_per_atom_of_its_element": {"Ti 3d": 1.07, "Co 3d": 0.54, "Ir 5d": 0.32, "Al 3p": 0.46}}, "ground_state": {"method": "r²SCAN", "program": "our DFT code", "energy_above_hull_meV_per_atom": 6, "magnetic_order": "antiferromagnetic"}, "notes_on_the_results": {"notes": ["Within 1.5 eV of the Fermi level the density of states, per eV and atom and averaged over about 0.1 eV, is highest (1.31) at the upper end of that range. Within 1.5 eV of the Fermi level it is lowest (0.010) at +0.85 eV."]}, "run_times": {"this_property": ["Our DFT code, r²SCAN single point with density of states (16 atoms, 6×6×6 k-mesh, 11×11×11 k-mesh for the density of states, spin-polarised): 2.3 min on 16 vCPUs (Intel Xeon)."]}}